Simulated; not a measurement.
{"formula": "Ti3SbTe3", "space_group": "P6_3/m", "property": "relaxed structure and formation energy", "method": {"name": "r²SCAN+rVV10", "program": "dft", "known_error": "On compounds with a large volume per atom in our tests, it missed measured formation enthalpies by 0.06 eV per atom and volumes by 1.7% on average. Its competing phases and elements may have used any of our builds. Put on one zero, their energies agreed within 0.13 meV per atom in nine of ten, but about one magnetic run in fifty ended in another state."}, "notes": ["A learned potential took the relaxation's first steps, and DFT finished it. No distortion of lower symmetry was looked for, except any that an order of spins or orbitals brings, so the crystal may be unstable against one.", "The values with spin–orbit coupling rest on a further run, with no atom moved and the spins started along c. All the others leave it out.", "The hull is built from a list of measured and predicted phases of these elements, in the same method. Most of those were relaxed by a learned potential and then loosely by DFT, which in a few left the potential's cell as it was.", "In our tests the cohesive energies of 22 transition metals missed by 0.4 eV per atom on average, and a compound carries its elements' errors in proportion.", "The states at the Fermi level are averaged over about 0.1 eV.", "Our list of phases has no other structure of this formula, so none was compared.", "r²SCAN+rVV10 can give a metal moments that are too large, or that the real one lacks, and can choose the wrong order."], "caution": "Some of these results are doubtful; see the notes after them.", "values": {"formation_energy_eV_per_atom": -0.782, "energy_above_hull_meV_per_atom": 6, "cohesive_energy_eV_per_atom": 4.36, "band_gap_eV": 0.0, "states_at_fermi_level_per_eV_per_atom": 0.39, "unenhanced_sommerfeld_coefficient_mJ_per_K2_per_mol_of_atoms": 0.92, "density_g_per_cm3": 5.78, "volume_Å3_per_atom": 26.62, "magnetic_order": "ferrimagnetic", "kind_of_order_is_decided_in_this_method": false, "net_moment_μB_per_formula_unit": 0.97, "formation_energy_with_spin_orbit_eV_per_atom": -0.777, "band_gap_with_spin_orbit_eV": 0.0, "states_at_fermi_level_with_spin_orbit_per_eV_per_atom": 0.39, "dimensions_of_bonding": 3, "is_polar": false, "nearest_neighbours_Å": {"Ti–Te": 2.75, "Ti–Sb": 2.8}, "neighbours": {"Ti": "4 Te (1 at 2.75, 2 at 2.77 and 1 at 2.87 Å), 2 Sb at 2.80 Å and 2 Ti at 3.39 Å", "Sb": "6 Ti at 2.80 Å [trigonal prism]", "Te": "4 Ti (1 at 2.75, 2 at 2.77 and 1 at 2.87 Å)"}, "shortest_distances_of_other_pairs_Å": {"Sb–Sb": 3.86}, "lowest_mixture_of_other_formulas": [{"formula": "Ti3Te4", "space_group": "C2/m", "share_of_atoms": 0.75, "formation_energy_eV_per_atom": -0.875, "structure_is_from": "the Materials Project"}, {"formula": "TiSb", "space_group": "P6_3/mmc", "share_of_atoms": 0.143, "formation_energy_eV_per_atom": -0.579, "structure_is_from": "the Materials Project"}, {"formula": "TiSb2", "space_group": "I4/mcm", "share_of_atoms": 0.107, "formation_energy_eV_per_atom": -0.451, "structure_is_from": "the Materials Project"}], "energy_above_that_mixture_meV_per_atom": 6}, "structure": {"cell": {"a": 10.565, "c": 3.856}, "sites": [["Ti", "6h", 0.492, 0.1279, 0.25], ["Sb", "2c", "1/3", "2/3", 0.25], ["Te", "6h", 0.3454, 0.2951, 0.25]], "relaxed_in": "r²SCAN+rVV10", "before_relaxation": {"source": "a guess, made by putting other elements into another crystal's structure, and relaxing or resizing it with learned potentials", "space_group": "P6_3/m", "cell": {"a": 10.684, "c": 3.847}, "sites": [["Ti", "6h", 0.4888, 0.1278, 0.25], ["Sb", "2c", "1/3", "2/3", 0.25], ["Te", "6h", 0.3507, 0.2979, 0.25]]}}, "notes_on_the_results": {"notes": ["Through its 4 Te, Ti shares edges with 2 Ti, and corners with 8 Ti (Ti–Te–Ti 77 to 127°). That count leaves out Sb.", "The formation energy is relative to ω-Ti (lower in r²SCAN+rVV10 than its usual form), rhombohedral Sb and trigonal Te.", "The relaxed crystal is itself among the listed phases, one built by analogy with a form of Nb₃AsTe₃.", "The magnetic order is undecided, since the lowest states are too close to rank with confidence.", "In its magnetic order, a distortion strains the crystal by up to 0.2% and shifts atoms by up to 0.02 Å, which is averaged out in the structure that is given."]}, "run_times": {"relaxation_and_ground_state": ["The learned potential PET-MAD, first guess at the structure, which DFT may not use (14 atoms): 15 s on 4 vCPUs (Intel Xeon).", "r²SCAN+rVV10 single point, 2 runs (14 atoms): 20 s (144 k-points, light settings) and 23 s (54 k-points, spin-polarised) on 4 vCPUs (AMD EPYC).", "r²SCAN+rVV10 single point, 18 runs (spin-polarised): from 13 s (14 atoms, 160 k-points, light settings) to 4.7 min (56 atoms, 72 k-points) on 16 vCPUs (AMD EPYC), summing to 14 min.", "r²SCAN+rVV10 relaxation, 6 runs (spin-polarised): from 21 s (14 atoms, 160 k-points, 5 steps) to 2.9 min (56 atoms, 36 k-points, 5 steps) on 16 vCPUs (AMD EPYC), summing to 7.0 min.", "r²SCAN+rVV10 single point, 3 runs (14 atoms, 144 k-points, spin-polarised, light settings): 60 s to 6.8 min each on 16 vCPUs (AMD EPYC), summing to 14 min.", "r²SCAN+rVV10 single point with band energies (14 atoms, 240 k-points, bands at 194 k-points, spin-polarised): 1.8 min on 16 vCPUs (AMD EPYC).", "r²SCAN+rVV10 single point with density of states (14 atoms, 70 k-points, 560-point k-mesh for the density of states, spin-polarised): 41 s on 16 vCPUs (AMD EPYC).", "r²SCAN+rVV10+SOC single point with density of states (14 atoms, 70 k-points, 560-point k-mesh for the density of states): 2.2 min on 16 vCPUs (AMD EPYC).", "Together these used 11 vCPU-hours."]}}